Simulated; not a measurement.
{"formula": "MgAgAu", "space_group": "Imm2", "property": "Mössbauer parameters", "of": {"nucleus": "197Au"}, "method": {"name": "r²SCAN", "program": "dft", "known_error": "Those of linear gold(I) were 11 to 38% too small, and those of square-planar gold(III) up to 1.9 mm/s off, most of all where the measured one is near zero."}, "notes": ["Spin–orbit coupling is left out, which can move the gradients at and beside Au. In our tests it moved some heavy elements' by next to nothing, and Bi's in Bi₂Se₃ by over half.", "The line was fitted to shifts from −1.47 to +2.45 mm/s, so one outside that range may be further off."], "values": {"sites": {"Au": {"isomer_shift_mm_per_s": null, "quadrupole_splitting_mm_per_s": -1.0, "Vzz_1e21_V_per_m2": -9.21, "asymmetry": 0.34, "Vzz_axis": "along c (along its bonds to Ag and Mg)"}}}, "structure": {"cell": {"a": 3.246, "b": 3.608, "c": 8.999}, "sites": [["Mg", "2a", 0, 0, 0], ["Ag", "2a", 0, 0, 0.3311], ["Au", "2a", 0, 0, 0.6564]], "relaxed_in": "r²SCAN", "starting_structure": "a calculated one from the Alexandria database"}, "ground_state": {"method": "r²SCAN", "program": "dft", "energy_above_hull_meV_per_atom": 72, "magnetic_order": "none"}, "notes_on_the_results": {"notes": ["The parameters are for atoms at rest. Velocities are for the γ ray of 77.3 keV. The splitting has the sign of eQVzz, for the ground level's tabulated quadrupole moment Q of +547 mb (Stone, IAEA, INDC(NDS)-0833, 2021).", "At Au the isomer shift comes out as +3.22 mm/s.", "By Löwdin's projections in the DFT code, Au's d orbitals hold 9.83 electrons, and dxy + dx²−y² − (dxz + dyz)/2 − dz² is +0.01, with z along the axis of Vzz. These counts move charge from anions to cations, so they compare only between sites with like neighbours, and to about 0.03 electron. A positive imbalance makes Vzz more positive, but uneven p orbitals, which aren't counted, often outweigh it.", "The isomer shift is against a source in Pt, from the density at the nucleus by a straight line that is fitted to the measured shifts of 12 sites. It misses those by nearly a fifth of their range, so the shift isn't given as a value.", "The remaining notes are on the crystal's structure and ground state.", "Another structure of this formula, one from Alexandria in space group Cmcm, lies 34 meV per atom below the crystal."]}, "run_times": {"this_property": ["r²SCAN single point with electric field gradients (3 atoms, 19,773 k-points): 4.9 min on 4 vCPUs (Intel Xeon).", "r²SCAN single point with electric field gradients on a coarser k-mesh as a check (3 atoms, 8,232 k-points): 35 s on 4 vCPUs (Intel Xeon).", "r²SCAN single point (3 atoms, 3,969 k-points): 49 s on 4 vCPUs (Intel Xeon).", "Together these used 25 vCPU-minutes."]}}